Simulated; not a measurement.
{"formula": "MgZn3O4", "space_group": "Cm", "property": "surface energy and band edges", "of": {"face": "(1 1 -1)", "terminations": ["Zn2O2, with MgZnO2 at 0.94 Å beneath it as cut", "MgZnO2, with Zn2O2 at 0.94 Å beneath it as cut"]}, "method": {"name": "r²SCAN on a slab, with HSE06 for the band edges that are marked so", "program": "dft", "known_error": "In our tests on ten faces, ionisation energies were on average 0.4 eV off in HSE06 and 0.8 in r²SCAN, and up to 1.1 and 1.7 too low (MgO), and seven faces' affinities 0.3 and 0.4 eV off on average, and up to 0.9 and 1.2; the surface energy is untested."}, "notes": ["The band edges are the crystal's own, and leave out the face's states in the gap, which either side may hold.", "The cut breaks 8.9 Zn–O (1.97 to 1.98 Å) and 3.0 Mg–O (1.96 Å) bonds per nm², for the two new faces together.", "The slab's two sides differ, so its energy and stress are their means, and any pair of numbers is in the order of the terminations.", "The slab is bare and stoichiometric. A learned potential (PET-OMat) chose its cut and starting positions, from which r²SCAN relaxed it, with its middle held. A reconstruction may have been missed.", "The remaining notes are on the crystal's structure and ground state.", "The gap of an oxide of Zn, Cd, In or tetravalent Sn in r²SCAN is often half the real one."], "caution": "Some of these results are doubtful; see the notes after them.", "values": {"mean_surface_energy_J_per_m2": 1.2, "ionisation_energy_eV": [6.35, 5.57], "electron_affinity_eV": [4.53, 3.75], "ionisation_energy_hse06_eV": [7.14, 6.43], "electron_affinity_hse06_eV": [4.06, 3.35], "filled_surface_states_above_valence_top_eV": 0.2, "mean_tensile_surface_stress_averaged_over_directions_N_per_m": -1.1, "outer_atoms_move_out_from_slab_middle_A": [{"Zn": -0.33, "O": -0.05}, {"Zn": -0.36, "O": -0.04, "Mg": -0.17}]}, "structure": {"cell": {"a": 11.784, "b": 3.25, "c": 5.609, "beta": 118.43}, "sites": [["Mg", "2a", 0, 0, 0], ["Zn", "2a", 0.2474, 0, 0.9094], ["Zn", "2a", 0.4985, 0, 0.495], ["Zn", "2a", 0.7481, 0, 0.4147], ["O", "2a", 0.0565, 0, 0.7219], ["O", "2a", 0.3064, 0, 0.3042], ["O", "2a", 0.5571, 0, 0.2204], ["O", "2a", 0.8096, 0, 0.8084]], "relaxed_in": "r²SCAN", "starting_structure": "a calculated one from the Materials Project", "slab": {"atoms": 48, "thickness_A": 16.9, "surface_cell": {"a": 6.11, "b": 6.11, "gamma": 64.1}}}, "ground_state": {"method": "r²SCAN", "program": "dft", "energy_above_hull_meV_per_atom": 25, "magnetic_order": "none"}, "notes_on_the_results": {"notes": ["The surface stress isn't converged with thickness: a thinner slab gives -0.8 N/m."]}, "run_times": {"this_property": ["The learned potential PET-OMat, first guess at the structure, which DFT may not use (8 atoms): 8 s on 4 vCPUs (Intel Xeon).", "The learned potential PET-OMat, screening and relaxations of candidate slabs, 4 runs (at most 128 atoms): from 28 s (1 face) to 3.3 min (14 faces) on 16 vCPUs, summing to 5.1 min.", "r²SCAN single point, 12 runs: from 6 s (8 atoms, 120 k-points) to 97 s (48 atoms, 14 k-points, cell with vacuum) on 4 vCPUs, summing to 7.3 min.", "r²SCAN single point, 8 runs: from 16 s (56 atoms, 6 k-points, cell with vacuum) to 2.6 min (40 atoms, 153 k-points, cell with vacuum) on 16 vCPUs (AMD EPYC), summing to 7.7 min.", "r²SCAN relaxation in a fixed cell, 5 runs (cell with vacuum): from 10 s (32 atoms, 9 k-points, 5 steps) to 59 s (88 atoms, 6 k-points, 4 steps) on 16 vCPUs (AMD EPYC), summing to 2.2 min.", "r²SCAN relaxation in a fixed cell (56 atoms, 6 k-points, cell with vacuum, 4 steps): 64 s on 4 vCPUs (Intel Xeon 6975P-C).", "r²SCAN single point with band energies, 3 runs: from 5 s (8 atoms, 80 k-points, bands at 1 k-point) to 98 s (48 atoms, 16 k-points, bands at 20 k-points, cell with vacuum) on 4 vCPUs (AMD EPYC), summing to 1.8 min.", "r²SCAN single point with band energies, 2 runs (cell with vacuum): 54 s (48 atoms, 14 k-points, bands at 23 k-points) and 97 s (88 atoms, 8 k-points, bands at 22 k-points) on 16 vCPUs (AMD EPYC).", "HSE06 single point with band energies (8 atoms, 108 k-points, bands at 1 k-point): 15 s on 16 vCPUs (AMD EPYC).", "HSE06 single point, 3 runs (cell with vacuum): from 3.8 min (32 atoms, 4 k-points) to 12 min (56 atoms, 6 k-points) on 16 vCPUs (AMD EPYC), summing to 20 min.", "Together these used 11 vCPU-hours.", "These runs were for 5 cuts of its faces together."]}}